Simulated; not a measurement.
{"formula": "C8H8CaO8", "space_group": "P-1", "property": "spin–orbit splittings at the band edges", "method": {"name": "r²SCAN with spin–orbit coupling", "program": "dft", "known_error": "In our tests on 11 semiconductors with no atom heavier than tellurium, r²SCAN's split-off energies were typically 5% under the measured ones (in Carrier and Wei, arXiv:cond-mat/0403409), while its gaps are usually too narrow, and its spin splittings have had only one test against measurement (Sakano et al., arXiv:1205.3005)."}, "notes": ["The bands, and so the gap, were made self-consistent with spin–orbit coupling, with no atom moved.", "The crystal has an inversion, which with time reversal keeps every level twofold, so no band's spins are split.", "Coordinates of k are in the reciprocal axes of the conventional cell.", "The remaining notes are on the crystal's structure and ground state.", "The gap in r²SCAN+rVV10 is typically 20 to 30% too narrow, by our tests."], "caution": "The crystal's structure or ground state is in some doubt; see the notes after the results.", "structure": {"cell": {"a": 5.98, "b": 7.472, "c": 10.867, "alpha": 106.15, "beta": 94.31, "gamma": 93.13}, "sites": [["Ca", "2i", 0.1425, 0.0713, 0.1711], ["H", "2i", 0.1523, 0.249, 0.7628], ["H", "2i", 0.143, 0.4688, 0.2106], ["H", "2i", 0.1647, 0.6555, 0.0779], ["H", "2i", 0.1781, 0.822, 0.5977], ["H", "2i", 0.2935, 0.1062, 0.8162], ["H", "2i", 0.2647, 0.8884, 0.3832], ["H", "2i", 0.3512, 0.2512, 0.5887], ["H", "2i", 0.4689, 0.0035, 0.3592], ["C", "2i", 0.1236, 0.5614, 0.6544], ["C", "2i", 0.314, 0.5886, 0.0446], ["C", "2i", 0.3162, 0.5285, 0.5742], ["C", "2i", 0.3549, 0.8194, 0.9204], ["C", "2i", 0.3772, 0.4386, 0.0875], ["C", "2i", 0.4007, 0.6686, 0.5222], ["C", "2i", 0.4169, 0.3604, 0.5504], ["C", "2i", 0.4338, 0.654, 0.9584], ["O", "2i", 0.0352, 0.7167, 0.6676], ["O", "2i", 0.0554, 0.4405, 0.7067], ["O", "2i", 0.1444, 0.1333, 0.7879], ["O", "2i", 0.1692, 0.8778, 0.9599], ["O", "2i", 0.2581, 0.3813, 0.1722], ["O", "2i", 0.307, 0.8357, 0.5438], ["O", "2i", 0.3261, 0.9366, 0.3174], ["O", "2i", 0.4685, 0.8962, 0.8539]], "relaxed_in": "r²SCAN+rVV10", "starting_structure": "a measured one from the Crystallography Open Database"}, "values": {"r²SCAN_gap_without_the_coupling_eV": 2.38, "r²SCAN_gap_with_the_coupling_eV": 2.38, "valence_top_at": "near k = (0.04, 0.38, −0.63)", "conduction_bottom_at": "zone-boundary point k = (0.5, 0, 0)", "valence_spin_splitting_meV": 0, "valence_spin_splitting_coefficient_α_eV_Å": 0, "conduction_spin_splitting_meV": 0, "conduction_spin_splitting_coefficient_α_eV_Å": 0}, "ground_state": {"method": "r²SCAN+rVV10", "program": "dft", "energy_above_hull_meV_per_atom": 122, "magnetic_order": "none"}, "notes_on_the_results": {"notes": ["Without the coupling, neither edge is a threefold level that lies clear of the other bands, so no split-off energy is given.", "The remaining notes are on the crystal's structure and ground state.", "Its volume ends 6% smaller than in the measured structure from which it began."]}, "run_times": {"this_property": ["r²SCAN single point, 2 runs (50 atoms): 8 s (24 k-points) and 20 s (90 k-points) on 16 vCPUs (AMD EPYC).", "r²SCAN single point with band energies, 3 runs (50 atoms, 24 k-points): from 12 s (bands at 30 k-points) to 28 s (bands at 114 k-points) on 16 vCPUs (AMD EPYC), summing to 58 s.", "r²SCAN+SOC single point with band energies (50 atoms, 24 k-points, with a search for the band edges over many further k-points): 27 s on 16 vCPUs (AMD EPYC).", "Together these used 30 vCPU-minutes."]}}